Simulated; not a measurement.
{"formula": "CuO", "space_group": "P4_2/mmc", "property": "orbital make-up of the electronic states", "method": {"name": "r²SCAN, with Löwdin's projections of the states", "program": "our DFT code", "known_error": "In our tests on 61 crystals, our DFT code and VASP agreed within 0.05 eV on a centre and 1 point on a share nine times in ten, but another choice of orbitals often changes a share by 10 to 60% of itself, and typically moves a centre by 0.1 eV, or by 0.3 for an early metal's d and 0.7 for a metal's p."}, "notes": ["Our DFT code projects the states on free atoms' orbitals, made orthogonal by Löwdin's method, and our own script averages over energy, so counts and shares are approximate.", "A shell's centre is the mean energy of the middle 80% of its filled states, over all its element's atoms, and its marks are the means around their 10% and 90% points. Its count includes its share of the bonds, so a formally empty shell has one too.", "What a shell has below the lowest energy that is counted, as in the 2s bands of N, O and F, is left out, so its count can be short.", "Energies are from the valence-band top, and states are counted down to −12 eV. A shell may have gaps between its marks, so its centre is a mean and needn't be a level. Weight in a distant band can pull a mark far out, and the centre too.", "The shares of the highest filled and the lowest empty state are means over any states that are degenerate with them. Those within 0.3 eV can differ, since a flatter band nearby can outweigh that state.", "The rest of the states lies in shells that aren't named, such as most elements' outer s, or in no orbital, as between the atoms. Most metals' empty p shells aren't projected on, so their neighbours' counts and shares take in part of that weight.", "The remaining notes are on the crystal's structure and ground state.", "r²SCAN binds monovalent Cu in oxides too weakly against divalent Cu and the metal, by about 0.1 eV for each Cu atom in our test against measurement. So it makes Cu₂O unstable against CuO and Cu, though the real one is stable.", "r²SCAN can choose the wrong magnetic order, or give one to a crystal that really has none."], "caution": "The crystal's structure or ground state is in some doubt; see the notes after the results.", "values": {"filled_shells": {"Cu 3d": {"electrons_per_atom": 9.2, "centre_eV": -3.06, "lower_mark_eV": -5.7, "upper_mark_eV": -1.7}, "O 2p": {"electrons_per_atom": 5.1, "centre_eV": -4.61, "lower_mark_eV": -6.9, "upper_mark_eV": -1.4}}, "shares_within_0.3_eV_of_the_valence_band_top_percent": {"O 2p": 55, "Cu 3d": 40, "the rest": 4}, "shares_within_0.3_eV_of_the_conduction_band_bottom_percent": {"Cu 3d": 62, "O 2p": 31, "the rest": 7}, "shares_of_the_highest_filled_state_percent": {"O 2p": 61, "Cu 3d": 37, "the rest": 2}, "shares_of_the_lowest_empty_state_percent": {"Cu 3d": 67, "O 2p": 23, "the rest": 10}}, "structure": {"cell": {"a": 2.894, "c": 5.141}, "sites": [["Cu", "2c", 0, 0.5, 0], ["O", "2e", 0, 0, 0.25]], "relaxed_in": "r²SCAN", "starting_structure": "a calculated one from the Alexandria database"}, "ground_state": {"method": "r²SCAN", "program": "our DFT code", "energy_above_hull_meV_per_atom": 9, "magnetic_order": "antiferromagnetic"}, "notes_on_the_results": {"notes": ["The remaining notes are on the crystal's structure and ground state.", "The crystal's relaxation began in space group Cccm with 4 atoms in the primitive cell, and ended within 0.03 Å of the higher symmetry of space group P4_2/mmc.", "The crystal lies 9 meV per atom above another structure of this formula, one from the Materials Project in space group C2/c. That structure was calculated in its measured magnetic order, which our search of orders doesn't reach.", "Without a U, the gap in r²SCAN of a compound with moments on an open d shell can be several times too narrow."]}, "run_times": {"this_property": ["Our DFT code, r²SCAN single point with density of states (8 atoms, 8×8×8 k-mesh, 15×15×15 k-mesh for the density of states, spin-polarised): 31 s on 16 vCPUs (AMD EPYC)."]}}